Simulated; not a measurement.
{"formula": "AgNbO3", "space_group": "R3c", "property": "elastic stiffness", "method": {"name": "r²SCAN, from the stresses under strains of about 1% with the atoms relaxed, at 0 K", "program": "dft", "known_error": "In our tests of r²SCAN on semiconductors and insulators without moments, the bulk modulus was typically 6% from the measured one (167 crystals), and the shear modulus 4%, mostly too high (57)."}, "notes": ["The constants are the independent ones, in Voigt's notation, with x along a and y in the plane of a and b.", "The first three moduli are a polycrystal's, as Hill's means of Reuss's and Voigt's bounds, and they give the sound speeds and the Debye temperature. The hydrostatic bulk modulus is a single crystal's, in the limit of zero pressure. The minimum conductivity is Cahill's estimate of what vibrations alone would carry in the same solid fully disordered, at high temperature, and isn't the crystal's.", "An elastically stable crystal can still have unstable vibrations.", "The remaining notes are on the crystal's structure and ground state.", "r²SCAN puts Cu's and Ag's filled d levels too high, so such a compound's gap is typically 0.8 to 1.5 eV too narrow, and can close."], "caution": "Some of these results are doubtful; see the notes after them.", "structure": {"cell": {"a": 5.537, "c": 13.865}, "sites": [["Ag", "6a", 0, 0, 0], ["Nb", "6a", 0, 0, 0.2445], ["O", "18b", 0.001, 0.437, 0.0098]], "relaxed_in": "r²SCAN", "starting_structure": "a calculated one from the Alexandria database"}, "values": {"bulk_modulus_GPa": 146, "shear_modulus_GPa": 35.0, "young_modulus_GPa": 97.2, "poisson_ratio": 0.39, "elastically_stable": true, "elastic_constants_GPa": {"C11": 217, "C12": 126, "C13": 103, "C33": 213, "C44": 26.3, "C14": 16.1}, "density_g_per_cm3": 6.73, "hydrostatic_bulk_modulus_GPa": 145, "bulk_modulus_bounds_GPa": [145, 146], "shear_modulus_bounds_GPa": [29.4, 40.6], "universal_anisotropy_index": 1.9, "bulk_over_shear_modulus": 4.16, "young_moduli_along_x_y_z_GPa": [110, 110, 151], "linear_compressibilities_along_x_y_z_per_TPa": [2.12, 2.12, 2.64], "longitudinal_sound_speed_km_per_s": 5.34, "transverse_sound_speed_km_per_s": 2.28, "mean_sound_speed_km_per_s": 2.58, "debye_temperature_K": 333, "minimum_lattice_thermal_conductivity_W_per_m_K": 1.0}, "measured": ["Measured on AgNbO3 (phase not stated): density 6.8 g/cm³ (theoretical (X-ray) density).", "Measured on AgNbO3 (perovskite type): density 6.782 g/cm³ (X-ray cell volume)."], "ground_state": {"method": "r²SCAN", "program": "dft", "energy_above_hull_meV_per_atom": 15, "magnetic_order": "none"}, "notes_on_the_results": {"notes": ["The crystal is so anisotropic that its polycrystal's shear modulus, and what follows from that, is only a rough guide.", "The remaining notes are on the crystal's structure and ground state.", "The crystal lies 15 meV per atom above another structure of this formula, one built by analogy in space group C2/m."]}, "run_times": {"this_property": ["r²SCAN relaxation in a fixed cell for the elastic constants, 4 runs (10 atoms, 196 k-points, 6 steps): 19 to 22 s each on 16 vCPUs (Intel Xeon), summing to 82 s.", "r²SCAN relaxation in a fixed cell for the elastic constants (10 atoms, 196 k-points, 2 steps): 23 s on 4 vCPUs (Intel Xeon).", "Together these used 23 vCPU-minutes."]}}